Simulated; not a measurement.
{"formula": "Cu2MnSnSeS3", "space_group": "Cm", "property": "electronic permittivity and Born charges", "method": {"name": "HSE06 perturbation theory, with the ions held, on the structure from r²SCAN, in its magnetic order and averaged over that order's domains", "program": "dft", "known_error": "In our tests of HSE06 on 15 magnetic insulators, beside four in which it gave no value or didn't finish, the electronic permittivity was typically 6% from the measured one, and no crystal's mean error was much over 10%, except in two compounds of Eu, whose values were 20 and 51% too high."}, "notes": ["The indices and the reflectance, at normal incidence, hold well below the gap and above the vibrations, and the polarisability is by Clausius and Mossotti's relation. A single permittivity is a mean over directions, and the single index and the reflectance follow from the mean electronic permittivity. The principal indices are listed lowest first, and the birefringence is their spread.", "Tensors have x along a and y in the plane of a and b, and a Born tensor is that of the atom at its site's listed position, with a row for each direction of the field. An element's sites are numbered in the structure's order.", "The structure's stability wasn't tested in HSE06.", "The values leave out spin–orbit coupling.", "The remaining notes are on the crystal's structure and ground state.", "r²SCAN can choose the wrong magnetic order, or give one to a crystal that really has none."], "caution": "Some of these results are doubtful; see the notes after them.", "structure": {"cell": {"a": 7.853, "b": 7.848, "c": 6.73, "beta": 125.52}, "sites": [["Cu", "4b", 0, 0.2354, 0], ["Mn", "2a", 0.4947, 0, 0.4724], ["Sn", "2a", 0.9895, 0, 0.4861], ["Se", "2a", 0.3872, 0, 0.7625], ["S", "2a", 0.8722, 0, 0.7526], ["S", "4b", 0.3579, 0.2505, 0.2166]], "relaxed_in": "r²SCAN", "starting_structure": "a calculated one from the Open Quantum Materials Database"}, "values": {"electronic_permittivity": 7.17, "refractive_index": 2.68, "principal_refractive_indices": [2.625, 2.663, 2.744], "birefringence": 0.119, "reflectance_below_the_gap": 0.208, "electronic_polarisability_Å3_per_formula_unit": 27.1, "electronic_permittivity_tensor": [[7.09, 0, 0.01], [0, 6.89, 0], [0.01, 0, 7.53]], "born_charges_e": [{"site": "Cu", "mean": 0.82, "tensor": [[0.8, 0.13, 0.02], [-0.14, 0.88, -0.07], [-0.01, -0.11, 0.78]]}, {"site": "Mn", "mean": 2.0, "tensor": [[2.15, 0, 0], [0, 2.21, 0], [0.02, 0, 1.63]]}, {"site": "Sn", "mean": 3.12, "tensor": [[3.09, 0, 0.01], [0, 3.1, 0], [-0.01, 0, 3.18]]}, {"site": "Se", "mean": -1.52, "tensor": [[-2.02, 0, 0.2], [0, -1.1, 0], [-0.11, 0, -1.43]]}, {"site": "S1", "mean": -1.73, "tensor": [[-2.36, 0, -0.15], [0, -1.19, 0], [0.2, 0, -1.64]]}, {"site": "S2", "mean": -1.76, "tensor": [[-1.23, -0.03, -0.06], [0.02, -2.39, 0.14], [-0.05, -0.25, -1.65]]}]}, "ground_state": {"method": "r²SCAN", "program": "dft", "energy_above_hull_meV_per_atom": 20, "magnetic_order": "antiferromagnetic"}, "notes_on_the_results": {"notes": ["Those differ slightly, which adds to the error of any difference between the runs, and can by itself fail a check.", "The field's first k-mesh was too coarse, so HSE06's response is from a finer one.", "Where the gap without exact exchange is narrow or closed, as it is here, HSE06's electronic permittivity can be far off.", "The remaining notes are on the crystal's structure and ground state.", "Without a U, the gap in r²SCAN of a compound with moments on an open d shell can be several times too narrow."]}, "run_times": {"this_property": ["HSE06 single point (16 atoms, 32 k-points, spin-polarised): 96 s on 16 vCPUs (AMD EPYC).", "HSE06 DFPT permittivity and Born charges with their ground state (16 atoms, 32 k-points, spin-polarised): 85 min on 32 vCPUs (Intel Xeon).", "PBEsol+U single point, 4 runs (16 atoms, spin-polarised): from 16 s (18 k-points, light settings) to 54 s (32 k-points) on 4 vCPUs (Intel Xeon), summing to 2.3 min.", "PBEsol+U single point (16 atoms, 126 k-points, spin-polarised): 40 s on 16 vCPUs (Intel Xeon).", "PBEsol+U search for the lowest filling of the orbitals, 2 runs (16 atoms, 12 k-points, spin-polarised, light settings): 36 to 37 s each on 4 vCPUs (Intel Xeon).", "PBEsol+U single point with band energies, 2 runs (16 atoms, 126 k-points, spin-polarised): 45 s (bands at 7 k-points) and 92 s (bands at 226 k-points) on 16 vCPUs.", "HSE06 DFPT permittivity and Born charges with their ground state (16 atoms, 105 k-points, further k-points of its own for the field's response, spin-polarised): 3.1 h on 32 vCPUs (Intel Xeon).", "Together these used 144 vCPU-hours."]}}